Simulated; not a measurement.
{"formula": "GaSiAsS", "space_group": "P3m1", "property": "spin–orbit splittings at the band edges", "method": {"name": "r²SCAN with spin–orbit coupling", "program": "dft", "known_error": "In our tests on 11 semiconductors with no atom heavier than tellurium, r²SCAN's split-off energies were typically 5% under the measured ones (in Carrier and Wei, arXiv:cond-mat/0403409), while its gaps are usually too narrow, and its spin splittings have had only one test against measurement (Sakano et al., arXiv:1205.3005)."}, "notes": ["The bands, and so the gap, were made self-consistent with spin–orbit coupling, with no atom moved.", "The remaining notes are on the crystal's structure and ground state.", "The gap in r²SCAN+rVV10 is typically 20 to 30% too narrow, by our tests."], "values": {"r²SCAN_gap_without_the_coupling_eV": 1.38, "r²SCAN_gap_with_the_coupling_eV": 1.37, "valence_top_at": "A", "conduction_bottom_at": "L", "valence_spin_splitting_meV": 0, "valence_spin_splitting_coefficient_α_eV_Å": "under 0.05", "conduction_spin_splitting_meV": 1, "conduction_spin_splitting_coefficient_α_eV_Å": 0.07}, "structure": {"cell": {"a": 3.645, "c": 7.796}, "sites": [["Ga", "1a", 0, 0, 0], ["Si", "1a", 0, 0, 0.306], ["As", "1b", "1/3", "2/3", 0.4453], ["S", "1c", "2/3", "1/3", 0.8679]], "relaxed_in": "r²SCAN+rVV10", "starting_structure": "a calculated one from the Alexandria database"}, "ground_state": {"method": "r²SCAN+rVV10", "program": "dft", "energy_above_hull_meV_per_atom": 82, "magnetic_order": "none"}, "notes_on_the_results": {"notes": ["Without the coupling, neither edge is a threefold level that lies clear of the other bands, so no split-off energy is given.", "Spins at the valence edge: the band's two branches lie within 1 meV of each other. Near A they have no splitting that is linear in k, or one with a coefficient under 0.05 eV Å. The fit gives about 0.006, which is too small to be resolved here.", "Spins at the conduction edge: the band's two branches lie within 1 meV of each other. Near L they part by 2αk, with a linear coefficient α of 0.07 eV Å roughly along [2 1 0], under 0.05 along [0 1 0], and next to nothing at right angles to both. The spins mix Rashba's pattern with Dresselhaus's. Their component along any one axis makes up at most 76% of their squared length, with each direction of k weighted by its splitting squared. The points that are equivalent to it, or nearly, have other axes, and over them all the share is 40%. Rashba's pattern makes up 67% of the spins' squared length, with the same weights."]}, "run_times": {"this_property": ["r²SCAN single point, 2 runs (4 atoms): 5 s (144 k-points) and 7 s (500 k-points) on 4 vCPUs (AMD EPYC).", "r²SCAN single point with band energies, 2 runs (4 atoms, 144 k-points): 5 s (bands at 19 k-points) and 8 s (bands at 71 k-points) on 4 vCPUs (AMD EPYC).", "r²SCAN+SOC single point with band energies (4 atoms, 144 k-points, with a search for the band edges over many further k-points): 9 s on 16 vCPUs (AMD EPYC).", "Together these used 4.1 vCPU-minutes."]}}